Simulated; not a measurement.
{"formula": "TlCoScF6", "space_group": "C2/m", "property": "refractive index and optical absorption", "method": {"name": "r²SCAN+U by independent particles, moved to HSE06's gap, without excitons, local fields, phonons or spin–orbit coupling", "program": "dft", "known_error": "We have no test on magnets, and in our tests on 54 other crystals with direct gaps over 1.2 eV, it missed the refractive index measured below the gap by 3% on average."}, "notes": ["In a magnet one shift for all transitions is crude, and those within an ion's own shell, which colour many such crystals, are missing. If p, d or f levels of Tl form a band edge, spin–orbit coupling mixes them, which can brighten a weak or forbidden transition, though not one that parity forbids, and can shrink the spread between polarisations.", "Spin–orbit coupling, which is left out, narrows the band gap by an estimated 0.28 eV, and may move the onsets by as much.", "The onsets share the error of HSE06's gap. In our tests on 44 magnetic insulators of 3d metals, HSE06 missed the measured gap, mostly an edge of absorption, by 0.7 eV on average, and was usually too wide.", "Coordinates of k are in the reciprocal axes of the conventional cell.", "The remaining notes are on the crystal's structure and ground state.", "In our tests on five chlorides and bromides, the gap in r²SCAN with a U was up to 1.5 eV too narrow. We have tested no fluoride, whose gap may be several eV too narrow.", "With spin–orbit coupling a gap in r²SCAN+U is usually too narrow, so it needn't be nearer the real one than the gap without.", "r²SCAN+U can choose the wrong magnetic order, or give one to a crystal that really has none.", "With a U, an order of the d orbitals can distort a crystal far more than it really does."], "structure": {"cell": {"a": 13.239, "b": 7.371, "c": 7.633, "beta": 125.2}, "sites": [["Tl", "4i", 0.4502, 0, 0.7035], ["Co", "4e", 0.25, 0.25, 0], ["Sc", "2a", 0, 0, 0], ["Sc", "2c", 0, 0, 0.5], ["F", "4i", 0.0658, 0, 0.3159], ["F", "4i", 0.3176, 0, 0.0612], ["F", "8j", 0.1173, 0.1998, 0.0537], ["F", "8j", 0.1171, 0.1999, 0.682]], "relaxed_in": "r²SCAN+U (U = 2.3 eV on Co)", "starting_structure": "a calculated one from the Alexandria database"}, "values": {"refractive_index_at_long_wavelengths": 1.58, "electronic_permittivity": 2.5, "refractive_index_at_589_nm": 1.6, "birefringence_at_long_wavelengths": 0.009, "birefringence_at_589_nm": 0.007, "abbe_number": 41, "onset_of_direct_absorption_at_1_per_μm_eV": 4.99, "onset_above_band_gap_eV": 1.15, "onset_of_direct_absorption_at_10_per_μm_eV": 6.39, "direct_absorption_at_589_nm_per_μm": 0, "efficiency_of_an_ideal_solar_cell_0.5_μm_thick_by_direct_absorption_percent": 0.0}, "ground_state": {"method": "r²SCAN+U", "program": "dft", "energy_above_hull_meV_per_atom": 31, "magnetic_order": "antiferromagnetic"}, "notes_on_the_results": {"notes": ["Every transition is moved up by 0.74 eV, which makes the least direct gap 3.86 eV, as in HSE06. That is also its band gap, to within 0.02 eV.", "The transition across r²SCAN+U's least direct gap, at the zone-boundary point k = (1, 0, 0), is forbidden or nearly so: its Kane energy 2|p|²/m is under 0.01 eV. The first transition at that point whose mean Kane energy is 1 eV or more lies 2.56 eV higher.", "Direct absorption that is under 1 per μm, but can still matter in a thick piece, begins at the least direct gap of 3.86 eV.", "Some polarisation reaches 1 per μm at 4.97 eV, and at 5.44 eV all of them do, a spread of 0.47 eV. The first polarisation lies at 8° from c and the last along b, 90° apart. In between, the strongest absorption falls back to 1.7 per μm, at 5.17 eV.", "Up to 11 eV, the mean ε₂, smoothed by 0.1 eV, has peaks of 1.6 at 6.6 eV and 3.5 at 8.8 eV.", "The remaining notes are on the crystal's structure and ground state.", "The crystal's relaxation began in space group Imma with 18 atoms in the primitive cell, and didn't keep that symmetry."]}, "run_times": {"this_property": ["HSE06 single point with band energies (18 atoms, 16 k-points, bands at 3 k-points, spin-polarised): 1.7 min on 16 vCPUs (Intel Xeon).", "r²SCAN+U single point with independent-particle optics (18 atoms, 5×5×5 k-mesh, 165 bands, k·p interpolation between the k-points, spin-polarised): 2.5 min on 16 vCPUs (Intel Xeon).", "r²SCAN+U single point with independent-particle optics (18 atoms, 5×5×5 k-mesh, 1 k-point for the optics, 51 empty bands, spin-polarised): 1.9 min on 16 vCPUs (Intel Xeon).", "Together these used 97 vCPU-minutes."]}}